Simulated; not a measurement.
{"formula": "Tl2MgV3F12", "space_group": "C2/m", "property": "relaxed structure and formation energy", "method": {"name": "r²SCAN+U (U = 1 eV on V)", "program": "our DFT code", "known_error": "On oxides and halides with a U in our tests, it missed measured formation enthalpies by 0.03 eV per atom and volumes by 1% on average. Its competing phases and elements may have used any of our builds. Put on one zero, their energies agreed within 0.13 meV per atom in nine of ten, but about one magnetic run in fifty ended in another state."}, "notes": ["A learned potential took the relaxation's first steps, and DFT finished it. No distortion of lower symmetry was looked for, except any that an order of spins or orbitals brings, so the crystal may be unstable against one.", "The values with spin–orbit coupling rest on a further run, with no atom moved and the spins started along c. All the others leave it out. In our tests on six compounds, our DFT code and VASP differed by 0.01 eV per atom on average in the coupling's effect on the formation energy.", "The hull is built from a list of measured and predicted phases of these elements, in the same method. Most of those were relaxed by a learned potential and then loosely by DFT, which in a few left the potential's cell as it was.", "The energies of the metals with a U, and of O₂, F₂ and Cl₂, each have a shift that is fitted to measured formation enthalpies.", "In our tests on fluorides of Cr and Co, the method favoured the metal's higher valence by about 0.2 eV per metal atom, which bears on the energy above the hull.", "The states at the Fermi level are averaged over about 0.1 eV.", "A label such as V1 counts that element's sites, in the structure's order.", "The formation energy is relative to hcp Tl, hcp Mg, V's fitted energy and F₂'s fitted energy.", "r²SCAN+U can choose the wrong magnetic order, or give one to a crystal that really has none.", "With a U, an order of the d orbitals can distort a crystal far more than it really does."], "caution": "Some of these results are doubtful; see the notes after them.", "structure": {"cell": {"a": 12.702, "b": 7.321, "c": 7.361, "beta": 124.69}, "sites": [["Tl", "4i", 0.3459, 0, 0.6733], ["Mg", "2a", 0, 0, 0], ["V", "2c", 0, 0, 0.5], ["V", "4e", 0.25, 0.25, 0], ["F", "4i", 0.061, 0, 0.3155], ["F", "4i", 0.3201, 0, 0.0629], ["F", "8j", 0.1256, 0.1946, 0.0754], ["F", "8j", 0.1285, 0.1866, 0.6774]], "relaxed_in": "r²SCAN+U (U = 1 eV on V)", "before_relaxation": {"source": "a calculated one from the Alexandria database", "space_group": "R-3m", "cell": {"a": 7.537, "c": 18.15}, "sites": [["Tl", "6c", 0, 0, 0.3403], ["Mg", "3a", 0, 0, 0], ["V", "9d", 0.5, 0, 0.5], ["F", "18h", 0.1271, 0.8729, 0.1924], ["F", "18h", 0.1286, 0.8714, 0.9395]]}}, "values": {"formation_energy_eV_per_atom": -3.021, "energy_above_hull_meV_per_atom": 10, "band_gap_eV": 0.0, "states_at_fermi_level_per_eV_per_atom": 0.17, "unenhanced_sommerfeld_coefficient_mJ_per_K2_per_mol_of_atoms": 0.39, "density_g_per_cm3": 4.8, "volume_Å3_per_atom": 15.63, "magnetic_order": "ferromagnetic", "kind_of_order_is_decided_in_this_method": false, "net_moment_μB_per_formula_unit": 7.0, "formation_energy_with_spin_orbit_eV_per_atom": -2.998, "band_gap_with_spin_orbit_eV": 0.0, "states_at_fermi_level_with_spin_orbit_per_eV_per_atom": 0.16, "dimensions_of_bonding": 3, "is_polar": false, "nearest_neighbours_Å": {"V–F": 1.91, "Mg–F": 1.97, "Tl–F": 2.79}, "neighbours": {"Tl": "6 F at 2.79 to 3.10 Å [3 more F at 3.52 to 3.60 Å]", "Mg": "6 F (4 at 1.97 and 2 at 1.99 Å) [MgF₆ octahedron]", "V1": "6 F (2 at 1.91 and 4 at 1.95 Å) [VF₆ octahedron]", "V2": "6 F (2 at 1.97, 2 at 1.99 and 2 at 2.02 Å) [VF₆ octahedron, angles 85 to 95°]", "F1 and F3": "1 V at 1.91 to 1.99 Å, 1 Mg at 1.97 to 1.99 Å and 1 Tl at 2.79 to 3.03 Å", "F2 and F4": "2 V at 1.95 to 2.02 Å (136 to 137° apart) and 1 Tl at 3.07 to 3.10 Å"}, "shortest_distances_of_other_pairs_Å": {"V–V": 3.66, "Mg–V": 3.67, "Tl–V": 3.73}, "lowest_mixture_of_other_formulas": [{"formula": "TlV2F6", "space_group": "C2/m", "share_of_atoms": 0.5, "formation_energy_eV_per_atom": -2.893, "structure_is_from": "our own calculations"}, {"formula": "TlVF4", "space_group": "C2/c", "share_of_atoms": 0.333, "formation_energy_eV_per_atom": -2.828, "structure_is_by_analogy": true}, {"formula": "MgF2", "space_group": "P4_2/mnm", "share_of_atoms": 0.167, "formation_energy_eV_per_atom": -3.849, "structure_is_from": "the Materials Project"}], "energy_above_that_mixture_meV_per_atom": 10}, "notes_on_the_results": {"notes": ["The crystal's relaxation began in space group R-3m with 18 atoms in the primitive cell, and didn't keep that symmetry.", "Through its 6 F, Tl shares faces with 3 V, and corners with 3 Mg. Through its 6 F, Mg shares corners with 6 Tl and 6 V. Through its 6 F, each V shares faces with 2 Tl, and corners with 2 Mg and 4 V (V–F–V 136 to 137°).", "No other structure of this formula was found to lie lower.", "The magnetic order is undecided, since the lowest states are too close to rank with confidence.", "Occupations of the d shells' natural orbitals, out of 1 for each spin, with U = 1 eV on V: V2, majority 0.99 × 2, 0.56, 0.16, 0.15 and minority 0.14, 0.13, 0.06, 0.05 × 2; V1, majority 0.99 × 2, 0.21, 0.19, 0.12 and minority 0.18, 0.17, 0.09, 0.07 × 2.", "The electrons with a U may settle in several states, and this is the lowest that a search found in this cell. The orbitals with a U have less symmetry than the starting structure, and the atoms were free to follow.", "Any gap is under 0.05 eV. Its Fermi level lies about 0.3 eV above a gap of about 0.4 eV, with 1 electron between them for every 18 atoms, and about 0.3 eV below a gap of about 1.1 eV, with 2 holes between them for every 18 atoms.", "The crystal comes out as a metal with its U, which suits insulators: a U favours moments, and an order of charges or orbitals that would open a gap can be missed."]}, "run_times": {"relaxation_and_ground_state": ["The learned potential PET-OMat, first guess at the structure, which DFT may not use (18 atoms): 8 s on 4 vCPUs (Intel Xeon).", "Our DFT code, r²SCAN+U single point, 9 runs (18 atoms): from 10 s (3×3×3 k-mesh, spin-polarised) to 32 s (36 k-points, spin-polarised) on 4 vCPUs (Intel Xeon), summing to 3.1 min.", "Our DFT code, r²SCAN+U single point, 20 runs (spin-polarised): from 10 s (18 atoms, 128 k-points, light settings) to 2.0 min (36 atoms, 32 k-points, light settings) on 16 vCPUs, summing to 13 min.", "Our DFT code, r²SCAN+U search for the lowest filling of the orbitals, 3 runs (18 atoms, 2×2×2 k-mesh, spin-polarised, light settings): 54 s to 3.8 min each on 4 vCPUs (Intel Xeon), summing to 7.1 min.", "Our DFT code, r²SCAN+U relaxation, 17 runs (spin-polarised): from 18 s (18 atoms, 7×7×7 k-mesh, 2 steps) to 13 min (72 atoms, 16 k-points, 12 steps) on 16 vCPUs (Intel Xeon), summing to 48 min.", "Our DFT code, r²SCAN+U single point, 2 runs (spin-polarised, light settings): 28 s (18 atoms, 4×4×4 k-mesh) and 1.8 min (36 atoms, 32 k-points) on 16 vCPUs (Intel Xeon).", "Our DFT code, r²SCAN+U single point with band energies, 2 runs (18 atoms, 400 k-points, spin-polarised): 52 s (bands at 38 k-points) and 75 s (bands at 239 k-points) on 16 vCPUs (Intel Xeon).", "Our DFT code, r²SCAN+U single point with density of states (18 atoms, 4×4×4 k-mesh, 8×8×8 k-mesh for the density of states, spin-polarised): 40 s on 16 vCPUs (Intel Xeon).", "Our DFT code, r²SCAN+U+SOC single point with density of states (18 atoms, 4×4×4 k-mesh, 8×8×8 k-mesh for the density of states): 74 s on 16 vCPUs (AMD EPYC).", "Together these used 18 vCPU-hours."]}}